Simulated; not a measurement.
{"formula": "AcCl3", "space_group": "P6_3/m", "property": "surface energy and band edges", "of": {"face": "(1 0 -1 0)", "termination": "Cl, with Cl at 1.40 Å and Ac at 1.63 Å beneath it as cut"}, "method": {"name": "r²SCAN+rVV10 on a slab, with HSE06 for the band edges that are marked so", "program": "dft", "known_error": "In our tests on ten faces, ionisation energies were on average 0.4 eV off in HSE06 and 0.8 in r²SCAN, and up to 1.1 and 1.7 too low (MgO), and seven faces' affinities 0.3 and 0.4 eV off on average, and up to 0.9 and 1.2; the surface energy is untested."}, "notes": ["The band edges are the crystal's own, and leave out the face's states in the gap.", "The cut breaks 5.8 Ac–Cl (3.02 Å) bonds per nm², for the two new faces together.", "The slab is bare and stoichiometric. A learned potential (PET-OMat) chose its cut and starting positions, from which r²SCAN+rVV10 relaxed it, with its middle held. A reconstruction may have been missed.", "The values leave out spin–orbit coupling.", "The remaining notes are on the crystal's structure and ground state.", "The gap of a halide in r²SCAN+rVV10 is typically 25 to 35% too narrow, by our tests."], "caution": "The crystal's structure or ground state is in some doubt; see the notes after the results.", "structure": {"cell": {"a": 7.615, "c": 4.553}, "sites": [["Ac", "2c", "1/3", "2/3", 0.25], ["Cl", "6h", 0.3861, 0.0867, 0.25]], "relaxed_in": "r²SCAN+rVV10", "starting_structure": "a measured one from the Crystallography Open Database", "slab": {"atoms": 24, "thickness_A": 19.8, "surface_cell": {"a": 4.55, "b": 7.61, "gamma": 90.0}}}, "values": {"surface_energy_J_per_m2": 0.31, "ionisation_energy_eV": 8.15, "electron_affinity_eV": 2.59, "ionisation_energy_hse06_eV": 8.7, "electron_affinity_hse06_eV": 2.33, "gap_at_face_eV": 5.39, "filled_surface_states_above_valence_top_eV": 0.17, "tensile_surface_stress_averaged_over_directions_N_per_m": 0.5, "outer_atoms_move_out_from_slab_middle_A": {"Cl": 0.03}}, "ground_state": {"method": "r²SCAN+rVV10", "program": "dft", "energy_above_hull_meV_per_atom": 0, "magnetic_order": "none"}, "notes_on_the_results": {"notes": ["The remaining notes are on the crystal's structure and ground state.", "Learned potentials relaxed some other structures of this formula and put them higher, and DFT didn't calculate them, so one may still be lower."]}, "run_times": {"this_property": ["The learned potential PET-OMat, first guess at the structure, which DFT may not use (8 atoms): 6 s on 4 vCPUs (Intel Xeon).", "The learned potential PET-OMat, screening and relaxations of candidate slabs, 3 runs (at most 128 atoms): from 48 s (1 face) to 2.6 min (14 faces) on 16 vCPUs, summing to 4.5 min.", "r²SCAN+rVV10 relaxation in a fixed cell, 6 runs (cell with vacuum): from 56 s (24 atoms, 12 k-points, 2 steps) to 8.6 min (64 atoms, 4 k-points, 4 steps) on 16 vCPUs (AMD EPYC), summing to 22 min.", "r²SCAN+rVV10 single point, 5 runs: from 21 s (8 atoms, 60 k-points) to 58 s (16 atoms, 15 k-points, cell with vacuum) on 4 vCPUs (AMD EPYC), summing to 2.9 min.", "r²SCAN+rVV10 single point, 7 runs (cell with vacuum): from 27 s (24 atoms, 15 k-points) to 2.7 min (64 atoms, 5 k-points) on 16 vCPUs (AMD EPYC), summing to 8.8 min.", "r²SCAN+rVV10 single point with band energies, 3 runs (cell with vacuum): from 56 s (24 atoms, 15 k-points, bands at 22 k-points) to 6.5 min (64 atoms, 5 k-points, bands at 13 k-points) on 16 vCPUs (AMD EPYC), summing to 9.7 min.", "r²SCAN+rVV10 single point with band energies, 2 runs (8 atoms, bands at 1 k-point): 15 s (45 k-points) and 17 s (36 k-points) on 4 vCPUs (AMD EPYC).", "HSE06 single point with band energies (8 atoms, 36 k-points, bands at 1 k-point): 32 s on 16 vCPUs (AMD EPYC).", "HSE06 single point, 2 runs (cell with vacuum): 3.3 min (16 atoms, 6 k-points) and 4.0 min (24 atoms, 3 k-points) on 16 vCPUs (AMD EPYC).", "HSE06 single point (40 atoms, 3 k-points, cell with vacuum): 17 min on 32 vCPUs (AMD EPYC).", "Together these used 23 vCPU-hours.", "These runs were for 3 cuts of its faces together."]}}